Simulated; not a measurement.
{"formula": "CaSO3", "space_group": "P2_1/c", "property": "spin–orbit splittings at the band edges", "method": {"name": "r²SCAN with spin–orbit coupling", "program": "dft", "known_error": "In our tests on 11 semiconductors with no atom heavier than tellurium, r²SCAN's split-off energies were typically 5% under the measured ones (in Carrier and Wei, arXiv:cond-mat/0403409), while its gaps are usually too narrow, and its spin splittings have had only one test against measurement (Sakano et al., arXiv:1205.3005)."}, "notes": ["The bands, and so the gap, were made self-consistent with spin–orbit coupling, with no atom moved.", "The crystal has an inversion, which with time reversal keeps every level twofold, so no band's spins are split.", "Coordinates of k are in the reciprocal axes of the conventional cell.", "The remaining notes are on the crystal's structure and ground state.", "The gap in r²SCAN is typically 20 to 30% too narrow, by our tests."], "structure": {"cell": {"a": 6.21, "b": 6.678, "c": 7.977, "beta": 127.73}, "sites": [["Ca", "4e", 0.165, 0.1425, 0.3781], ["S", "4e", 0.3411, 0.665, 0.5967], ["O", "4e", 0.0991, 0.685, 0.9876], ["O", "4e", 0.2158, 0.0105, 0.9424], ["O", "4e", 0.383, 0.5957, 0.7973]], "relaxed_in": "r²SCAN", "starting_structure": "a guess, made by putting other elements into another crystal's structure, and relaxing or resizing it with learned potentials"}, "values": {"r²SCAN_gap_without_the_coupling_eV": 5.34, "r²SCAN_gap_with_the_coupling_eV": 5.34, "valence_top_at": "zone-boundary point k = (0.5, 0.5, −0.5)", "conduction_bottom_at": "Γ", "valence_spin_splitting_meV": 0, "valence_spin_splitting_coefficient_α_eV_Å": 0, "conduction_spin_splitting_meV": 0, "conduction_spin_splitting_coefficient_α_eV_Å": 0}, "ground_state": {"method": "r²SCAN", "program": "dft", "energy_above_hull_meV_per_atom": 85, "magnetic_order": "none"}, "notes_on_the_results": {"notes": ["Without the coupling, neither edge is a threefold level that lies clear of the other bands, so no split-off energy is given."]}, "run_times": {"this_property": ["r²SCAN+SOC single point with band energies (20 atoms, 36 k-points, with a search for the band edges over many further k-points): 21 s on 16 vCPUs (AMD EPYC)."]}}